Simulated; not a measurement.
{"formula": "NaLi2YCl6", "space_group": "R3", "property": "refractive index and optical absorption", "method": {"name": "r²SCAN by independent particles, moved to HSE06's gap, without excitons, local fields, phonons or spin–orbit coupling", "program": "dft", "known_error": "In our tests on 54 crystals with direct gaps over 1.2 eV, it missed the refractive index measured below the gap by 3% on average, while Abbe numbers were about a quarter too high, and absorption near the edge was often only half the measured."}, "notes": ["The onsets rest on HSE06's gap, which is too narrow in such halides, and leave out excitons, which lower a real edge and so take back part of that error. In our tests on five, that gap lay from 1.5 eV under the measured edge of absorption to 0.3 above it.", "Coordinates of k are in the reciprocal axes of the conventional cell.", "The remaining notes are on the crystal's structure and ground state.", "The gap of a halide in r²SCAN is typically 25 to 35% too narrow, by our tests."], "values": {"refractive_index_at_long_wavelengths": 1.69, "electronic_permittivity": 2.85, "refractive_index_at_589_nm": 1.71, "birefringence_at_long_wavelengths": 0.005, "birefringence_at_589_nm": 0.005, "abbe_number": 44, "onset_of_direct_absorption_at_1_per_μm_eV": 6.69, "onset_above_band_gap_eV": 0.08, "onset_of_direct_absorption_at_10_per_μm_eV": 6.8, "direct_absorption_at_589_nm_per_μm": 0, "efficiency_of_an_ideal_solar_cell_0.5_μm_thick_by_direct_absorption_percent": 0.0}, "structure": {"cell": {"a": 6.622, "c": 18.201}, "sites": [["Na", "3a", 0, 0, 0], ["Li", "3a", 0, 0, 0.2008], ["Li", "3a", 0, 0, 0.7041], ["Y", "3a", 0, 0, 0.5075], ["Cl", "9b", 0.0191, 0.3422, 0.7707], ["Cl", "9b", 0.0442, 0.6987, 0.2682]], "relaxed_in": "r²SCAN", "starting_structure": "a calculated one from the Alexandria database"}, "ground_state": {"method": "r²SCAN", "program": "dft", "energy_above_hull_meV_per_atom": 5, "magnetic_order": "none"}, "notes_on_the_results": {"notes": ["Every transition is moved up by 0.93 eV, which makes the least direct gap 6.69 eV, as in HSE06. The band gap in HSE06 is 6.62 eV, and without phonons nothing is absorbed between the two.", "The transition across r²SCAN's least direct gap, at the zone-boundary point k = (0, 0.5, 1), is weak: its Kane energy 2|p|²/m is 0.11 eV, as a mean over polarisations (0.06 across c and 0.23 along c). The first transition at that point whose mean Kane energy is 1 eV or more lies 0.76 eV higher.", "The polarisations' onsets lie close together: their spread, from where one reaches 1 per μm to where all do, is 0.02 eV.", "Up to 14 eV, the mean ε₂, smoothed by 0.1 eV, has peaks of 3.7 at 7.2 eV, 4.0 at 10.0 eV and 3.8 at 13.1 eV."]}, "run_times": {"this_property": ["HSE06 single point with band energies (10 atoms, 25 k-points, bands at 4 k-points): 21 s on 16 vCPUs (Intel Xeon).", "r²SCAN single point with independent-particle optics (10 atoms, 98 k-points, 86 bands, k·p interpolation between the k-points): 55 s on 4 vCPUs (Intel Xeon).", "r²SCAN single point with independent-particle optics (10 atoms, 98 k-points, 1 k-point for the optics, 33 empty bands): 19 s on 4 vCPUs (Intel Xeon).", "Together these used 11 vCPU-minutes."]}}